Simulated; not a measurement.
{"formula": "Ba2PdGa5", "space_group": "Cmcm", "property": "Bader charges", "method": {"name": "r²SCAN, with Bader's analysis of the density", "program": "our DFT code", "known_error": "In our tests on over 100 crystals, our DFT code's and VASP's mean charges of an element differed by 0.01 e in the median, and by about 0.3 e at most, in perchlorates, where our DFT code's match a calculation with all the electrons."}, "notes": ["Sites are numbered by element in the order of the structure's list, and are given only where an element's atoms differ by 0.05 e or more.", "A Bader charge is not an oxidation state: in a salt it's usually smaller, and in an alloy it also counts how the atoms share the space.", "Our own script averages the atoms' charges, and gives any maximum of the density on a bond between two like atoms of a non-metal or metalloid to those atoms.", "Electrons between the atoms, as in an electride, count as an atom's unless the density has a maximum there."], "structure": {"cell": {"a": 4.594, "b": 17.692, "c": 9.362}, "sites": [["Ba", "4a", 0, 0, 0], ["Ba", "4c", 0, 0.201, 0.25], ["Pd", "4c", 0, 0.5611, 0.25], ["Ga", "4c", 0, 0.4148, 0.25], ["Ga", "8f", 0, 0.1852, 0.6113], ["Ga", "8f", 0, 0.3546, 0.5155]], "relaxed_in": "r²SCAN", "starting_structure": "a calculated one from the Alexandria database"}, "values": {"mean_charges_e": {"Ba": 1.2, "Pd": -0.91, "Ga": -0.3}, "charges_of_unlike_sites_e": {"Ba1": 1.24, "Ba2": 1.16, "Ga1": -0.17, "Ga2": -0.35, "Ga3": -0.31}, "mean_basin_volumes_Å3": {"Ba": 25.9, "Pd": 27.9, "Ga": 22.1}}, "ground_state": {"method": "r²SCAN", "program": "our DFT code", "energy_above_hull_meV_per_atom": 81, "magnetic_order": "none"}, "run_times": {"this_property": ["Our DFT code, r²SCAN single point with Bader charges (16 atoms, 270 k-points): 30 s on 16 vCPUs (Intel Xeon)."]}}